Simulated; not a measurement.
{"formula": "MgPt7Ge2", "space_group": "I4/mmm", "property": "orbital make-up of the electronic states", "method": {"name": "r²SCAN, with Löwdin's projections of the states", "program": "our DFT code", "known_error": "In our tests on 61 crystals, our DFT code and VASP agreed within 0.05 eV on a centre and 1 point on a share nine times in ten, but another choice of orbitals often changes a share by 10 to 60% of itself, and typically moves a centre by 0.1 eV, or by 0.3 for an early metal's d and 0.7 for a metal's p."}, "notes": ["Our DFT code projects the states on free atoms' orbitals, made orthogonal by Löwdin's method, and our own script averages over energy, so counts and shares are approximate.", "A shell's centre is the mean energy of the middle 80% of its filled states, over all its element's atoms, and its marks are the means around their 10% and 90% points. Its count includes its share of the bonds, so a formally empty shell has one too.", "Energies are from the Fermi level, and states are counted down to −12 eV, or −17 for Ge 4s and Ge 4p. A shell may have gaps between its marks, so its centre is a mean and needn't be a level. Weight in a distant band can pull a mark far out, and the centre too.", "Densities of states are of both spins, and are converged to about 5%, except beside narrow peaks and in dips. Those at the Fermi level are averaged over about 0.1 eV, so beside a steep edge they take in its tail.", "The rest of the states lies in shells that aren't named, such as most elements' outer s, or in no orbital, as between the atoms. Most metals' empty p shells aren't projected on, so their neighbours' counts and shares take in part of that weight.", "These states are calculated without spin–orbit coupling, which would split Pt 5d."], "values": {"filled_shells": {"Pt 5d": {"electrons_per_atom": 9.1, "centre_eV": -3.38, "lower_mark_eV": -5.8, "upper_mark_eV": -1.2}, "Ge 4s": {"electrons_per_atom": 1.4, "centre_eV": -10.21, "lower_mark_eV": -11.7, "upper_mark_eV": -3.1}, "Ge 4p": {"electrons_per_atom": 2.8, "centre_eV": -5.16, "lower_mark_eV": -7.3, "upper_mark_eV": -1.3}}, "states_at_the_fermi_level_per_eV_per_atom": 0.49, "mean_states_per_eV_per_atom_in_ranges_from_the_fermi_level": {"−1.5 to 0 eV": 0.66, "−0.3 to 0 eV": 0.44, "0 to 0.3 eV": 0.42, "0 to 1.5 eV": 0.31}, "shares_at_the_fermi_level_percent": {"Pt 5d": 67, "Ge 4p": 11, "Ge 4s": 3, "the rest": 19}, "states_at_the_fermi_level_per_eV_per_atom_of_its_element": {"Pt 5d": 0.47, "Ge 4s": 0.07, "Ge 4p": 0.27}}, "structure": {"cell": {"a": 4.008, "c": 19.96}, "sites": [["Mg", "2a", 0, 0, 0], ["Pt", "2b", 0, 0, 0.5], ["Pt", "4d", 0, 0.5, 0.25], ["Pt", "8g", 0, 0.5, 0.0986], ["Ge", "4e", 0, 0, 0.3271]], "relaxed_in": "r²SCAN", "starting_structure": "a calculated one from the Alexandria database"}, "ground_state": {"method": "r²SCAN", "program": "our DFT code", "energy_above_hull_meV_per_atom": 0, "magnetic_order": "none"}, "notes_on_the_results": {"notes": ["Within 1.5 eV of the Fermi level the density of states, per eV and atom and averaged over about 0.1 eV, is highest (1.32) at the lower end of that range. Within 1.5 eV of the Fermi level it is lowest (0.21) at +0.65 eV."]}, "run_times": {"this_property": ["Our DFT code, r²SCAN single point with density of states (10 atoms, 9×9×9 k-mesh, 17×17×17 k-mesh for the density of states): 31 s on 16 vCPUs (AMD EPYC)."]}}